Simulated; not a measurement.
{"material": "amorphous SiO₂/largely crystalline HfO₂ with an oxide layer of 50% Sc and 50% W", "family": "dipole layers between amorphous silica and largely crystalline hafnia", "design": {"dopant": "W", "codopant": "Sc", "share": 50}, "added_cations_1e14_per_cm2": {"Sc": 3.63, "W": 3.63}, "method": "Learned potentials made this structure. NEP89 quenched the two films, and PET-MAD relaxed them, and then, with every mass set to 25 u, melted the middle of the stack at 5000 K, held it at 3200 K for 4.5 ps, cooled it to 1400 K in 9 ps and then to 100 K, and relaxed it. r²SCAN at 500 eV (PAW, Γ point, dipole correction) then relaxed it for up to 12 steps, towards 0.12 eV/Å. Atoms tagged 0 stayed where the potentials put them, and those tagged 2 moved as one body. The undoped stacks' and crystalline oxides' values were calculated beforehand in the DFT code, with the same PAW files. A threshold shift is the vacuum step of a blank, which is the same stack with a layer of HfO₂, less this stack's.", "check_against_measurements": "This method missed its check: for six elements, differences between mean shifts were 0.32 V off, where 0.25 was allowed and predicting no change gives 0.44. That supports a large change's direction, and not its size. The other quantities are unchecked. Measured with Sc alone, in other stacks: −0.05 V for a whole film of its oxide, with fixed charge taken out (Adachi et al., ECS Transactions 11(4), 157, 2007). No measured shift was compared for W.", "limits": "There is no silicon channel, gate metal or fixed charge, and the layer was put at the interface by hand. The potentials have no explicit long-range electrostatics. PET-MAD's energies favour large dipoles more than r²SCAN's do, so it probably exaggerates differences between layers. The slab's free faces can set its gap. The melt's height is fixed by an assumed volume for each oxide, which the added thickness mostly repeats.", "note": "This is one small glass. Its step scatters from glass to glass by 0.6 to 1.2 V, depending on the layer, so only the mean of many is a prediction. A state's shares are as the DFT code divides it among the atoms, and another division would give other shares.", "zero_of_the_shifts": "The blank only adds HfO₂ to HfO₂, which should shift nothing, yet its vacuum step lies 0.26 ± 0.05 V from that of the stack with no layer, for an unknown cause. So the zero of these shifts is unsure by about that much, and those from the blank were mostly more negative than the measured ones. This layer's mean shift is negative from the blank and positive from the stack with no layer, so the calculation doesn't show which way it moves a threshold.", "threshold_shift_of_all_cells_V": {"mean": -0.121, "standard_error": 0.074, "cells": 128, "mean_from_the_stack_with_no_layer": 0.144}, "r2SCAN": {"vacuum_step_hafnia_less_silica_eV": -1.231, "slab_gap_eV": 2.96, "highest_filled_state_shares": {"O": 0.95, "Si": 0.0, "Hf": 0.05, "W": 0.0, "Sc": 0.0}, "lowest_empty_state_shares": {"O": 0.37, "Si": 0.0, "Hf": 0.06, "W": 0.56, "Sc": 0.0}, "threshold_shift_V": -0.409, "largest_force_left_eV_per_angstrom": 0.106, "dopants": {"Sc": {"effective_coordination_number": 4.67, "oxygen_bond_angstrom": 2.045, "share_of_its_oxygens_on_Si": 0.32, "share_of_its_oxygens_on_Hf": 0.68}, "W": {"effective_coordination_number": 4.58, "oxygen_bond_angstrom": 1.837, "share_of_its_oxygens_on_Si": 0.0, "share_of_its_oxygens_on_Hf": 0.8}}, "Si_O_Si_bridges": 43, "oxygens_on_one_Si": 10, "O_O_bonds": 0}, "HSE06_on_that_structure": {"vacuum_step_hafnia_less_silica_eV": -1.372, "slab_gap_eV": 4.036}, "structure_from_the_learned_potentials": {"cell_angstrom": [10.5, 10.5, 30.0], "elements": "O O Si O Si O Si O O O O Si O Si O O Si O O O O O O Si O O O O Si O O O Si Si Si O O Si O O Si O Si O O Si Si O O Si O Si Si O Si Si O O O O O O O O O O O Si O O Si Si O O Hf Hf O O O Hf Hf O O O O Hf Hf O Hf O Hf Hf O O O O O O O Hf Hf O O O O O O O O O Hf Hf O O O Hf Hf O O Hf O Hf O O O O Hf O Hf Hf O Hf Hf O O O O O Hf O Hf O O O O O O W O W W O O O Sc Sc Sc O O O O W O O O O O Sc O O", "tags": "00001100111011010101000000110000100001011011001110101111010001100100101011122122111212212221211121221111211112211212122221222111222112221212122111111111111111111111111111", "positions_angstrom": [[2.664, 7.051, 7.634], [5.564, 3.476, 8.106], [6.219, 0.589, 7.136], [2.446, 10.055, 9.046], [4.448, 6.235, 13.632], [8.466, 2.213, 10.478], [6.163, 3.412, 6.605], [1.375, 8.033, 5.602], [3.627, 0.754, 11.568], [6.692, 6.864, 10.236], [0.278, 7.41, 16.619], [8.824, 4.387, 7.423], [5.254, 7.011, 12.447], [4.403, 3.702, 15.11], [7.292, 1.156, 8.248], [0.597, 6.167, 11.978], [5.41, 6.345, 6.112], [4.057, 6.993, 10.03], [6.736, 7.254, 5.803], [0.164, 10.26, 10.032], [0.376, 8.959, 7.853], [8.032, 5.595, 8.103], [9.531, 3.603, 8.664], [0.558, 3.048, 8.686], [3.46, 4.846, 8.684], [6.916, 9.828, 6.401], [5.451, 2.529, 15.366], [8.13, 10.119, 10.406], [0.179, 8.973, 6.255], [4.008, 6.889, 5.418], [3.392, 2.081, 8.706], [5.607, 4.732, 5.788], [1.57, 5.443, 13.065], [7.649, 8.38, 6.593], [3.836, 6.4, 8.561], [9.908, 4.815, 6.283], [5.872, 1.86, 6.139], [9.558, 10.007, 11.165], [5.21, 6.528, 7.71], [1.188, 7.882, 10.113], [9.804, 2.293, 11.413], [7.77, 8.082, 8.204], [5.342, 7.517, 10.879], [9.303, 6.742, 10.053], [9.162, 8.438, 5.956], [3.307, 0.58, 8.084], [7.931, 6.811, 9.187], [9.844, 0.794, 12.097], [5.541, 10.276, 13.076], [0.934, 4.253, 6.177], [4.809, 4.664, 13.858], [4.21, 3.451, 8.97], [7.467, 1.038, 9.903], [2.886, 3.08, 15.26], [1.095, 9.242, 9.24], [5.098, 0.082, 11.557], [0.987, 2.714, 5.556], [4.246, 3.443, 10.584], [1.383, 4.032, 7.707], [1.86, 5.415, 5.544], [4.829, 0.07, 7.832], [0.712, 2.68, 10.328], [6.044, 1.085, 10.655], [2.594, 0.757, 6.629], [7.766, 3.491, 6.624], [7.131, 2.616, 19.956], [0.278, 0.039, 5.748], [2.464, 6.873, 6.014], [5.229, 9.114, 10.809], [0.528, 1.597, 7.937], [10.472, 7.294, 11.033], [1.073, 1.298, 6.407], [7.703, 5.218, 19.539], [9.261, 2.52, 15.201], [4.08, 1.473, 19.93], [2.539, 8.758, 24.162], [1.068, 8.761, 22.768], [8.008, 8.077, 16.486], [9.039, 8.769, 22.561], [2.541, 1.756, 24.161], [6.3, 3.929, 18.668], [0.025, 0.222, 20.635], [2.779, 10.432, 19.548], [1.393, 0.009, 24.582], [2.037, 3.9, 12.671], [2.54, 5.254, 24.159], [10.456, 3.507, 23.046], [9.784, 9.935, 18.057], [7.793, 5.26, 24.146], [3.838, 7.007, 24.531], [5.203, 7.009, 23.056], [1.021, 0.613, 18.803], [3.837, 0.007, 24.536], [5.257, 0.087, 20.899], [8.023, 10.332, 20.507], [1.849, 5.193, 17.726], [9.04, 1.759, 22.564], [0.746, 2.901, 16.589], [1.072, 5.257, 22.763], [5.201, 0.008, 23.058], [4.859, 6.585, 17.078], [7.437, 2.757, 17.311], [4.621, 5.331, 18.827], [2.204, 2.311, 18.974], [3.785, 8.762, 22.575], [7.981, 8.036, 19.304], [10.089, 7.065, 21.041], [1.409, 1.31, 13.937], [10.154, 6.015, 18.776], [6.315, 8.76, 22.762], [5.204, 3.508, 23.055], [9.398, 5.256, 20.492], [9.756, 2.041, 18.541], [6.317, 1.757, 22.769], [4.682, 2.688, 18.147], [10.458, 7.009, 23.044], [9.546, 8.86, 20.249], [9.09, 7.012, 24.514], [6.647, 0.006, 24.58], [7.792, 8.76, 24.147], [9.043, 5.26, 22.561], [2.624, 3.483, 17.318], [1.393, 3.509, 24.582], [9.088, 0.011, 24.524], [3.789, 1.755, 22.575], [5.319, 8.218, 18.232], [8.793, 1.723, 20.435], [0.877, 8.358, 19.156], [7.795, 1.757, 24.151], [10.455, 0.011, 23.048], [3.837, 3.504, 24.531], [6.405, 9.528, 19.499], [5.953, 1.137, 16.726], [6.317, 5.26, 22.761], [6.648, 3.512, 24.576], [1.395, 7.006, 24.577], [4.956, 6.893, 20.928], [9.088, 3.51, 24.517], [0.684, 3.128, 14.303], [3.789, 5.254, 22.575], [1.411, 10.28, 15.072], [1.071, 1.76, 22.766], [6.649, 7.01, 24.575], [4.677, 10.177, 16.105], [4.198, 4.721, 16.4], [9.812, 8.561, 11.86], [2.7, 9.129, 14.287], [1.173, 6.942, 17.996], [4.838, 7.106, 15.008], [3.975, 5.447, 20.569], [9.301, 3.03, 16.893], [1.912, 0.03, 17.024], [7.513, 0.306, 15.597], [0.802, 5.139, 14.445], [8.279, 6.5, 17.852], [2.788, 2.485, 11.388], [3.622, 9.516, 17.817], [9.956, 3.27, 12.642], [5.041, 0.35, 18.502], [4.647, 3.631, 20.762], [2.947, 7.536, 17.496], [8.611, 9.733, 16.593], [6.601, 5.603, 17.268], [10.039, 3.427, 20.9], [9.968, 9.843, 15.371], [7.314, 10.441, 17.929], [9.161, 4.757, 16.875], [4.622, 9.204, 14.381], [2.886, 6.369, 13.272], [2.334, 5.861, 20.243]]}, "structure_after_r2SCAN": {"cell_angstrom": [10.5, 10.5, 30.0], "elements": "O O Si O Si O Si O O O O Si O Si O O Si O O O O O O Si O O O O Si O O O Si Si Si O O Si O O Si O Si O O Si Si O O Si O Si Si O Si Si O O O O O O O O O O O Si O O Si Si O O Hf Hf O O O Hf Hf O O O O Hf Hf O Hf O Hf Hf O O O O O O O Hf Hf O O O O O O O O O Hf Hf O O O Hf Hf O O Hf O Hf O O O O Hf O Hf Hf O Hf Hf O O O O O Hf O Hf O O O O O O W O W W O O O Sc Sc Sc O O O O W O O O O O Sc O O", "tags": "00001100111011010101000000110000100001011011001110101111010001100100101011122122111212212221211121221111211112211212122221222111222112221212122111111111111111111111111111", "positions_angstrom": [[2.664, 7.051, 7.634], [5.564, 3.476, 8.106], [6.219, 0.589, 7.136], [2.446, 10.055, 9.046], [4.467, 6.536, 13.502], [8.494, 2.276, 10.48], [6.163, 3.412, 6.605], [1.375, 8.033, 5.602], [3.638, 0.762, 11.477], [6.682, 6.9, 10.209], [0.59, 7.891, 16.3], [8.824, 4.387, 7.423], [5.262, 7.354, 12.358], [4.5, 4.044, 14.949], [7.292, 1.156, 8.248], [0.554, 6.276, 11.966], [5.41, 6.345, 6.112], [4.055, 7.062, 10.0], [6.736, 7.254, 5.803], [0.106, 10.308, 9.99], [0.376, 8.959, 7.853], [8.032, 5.595, 8.103], [9.531, 3.603, 8.664], [0.558, 3.048, 8.686], [3.46, 4.846, 8.684], [6.916, 9.828, 6.401], [5.585, 2.902, 15.162], [8.086, 10.218, 10.462], [0.179, 8.973, 6.255], [4.008, 6.889, 5.418], [3.392, 2.081, 8.706], [5.607, 4.732, 5.788], [1.626, 5.662, 13.0], [7.649, 8.38, 6.593], [3.836, 6.4, 8.561], [9.908, 4.815, 6.283], [5.872, 1.86, 6.139], [9.537, 10.092, 11.166], [5.21, 6.528, 7.71], [1.166, 7.95, 10.124], [9.844, 2.365, 11.396], [7.77, 8.082, 8.204], [5.358, 7.675, 10.752], [9.291, 6.778, 10.044], [9.162, 8.438, 5.956], [3.307, 0.58, 8.084], [7.928, 6.816, 9.175], [9.894, 0.87, 12.094], [5.726, 10.418, 12.849], [0.934, 4.253, 6.177], [4.866, 4.978, 13.671], [4.21, 3.451, 8.97], [7.48, 1.13, 9.883], [3.01, 3.376, 15.141], [1.072, 9.291, 9.236], [5.139, 0.194, 11.377], [0.987, 2.714, 5.556], [4.212, 3.447, 10.588], [1.383, 4.032, 7.707], [1.86, 5.415, 5.544], [4.829, 0.07, 7.832], [0.737, 2.702, 10.321], [6.02, 1.273, 10.527], [2.594, 0.757, 6.629], [7.766, 3.491, 6.624], [7.276, 3.036, 19.753], [0.278, 0.039, 5.748], [2.464, 6.873, 6.014], [5.285, 9.263, 10.562], [0.528, 1.597, 7.937], [10.432, 7.382, 11.017], [1.073, 1.298, 6.407], [7.84, 5.644, 19.334], [9.38, 2.766, 15.094], [4.214, 1.898, 19.679], [2.734, 9.254, 23.919], [1.263, 9.257, 22.526], [8.222, 8.437, 16.221], [9.234, 9.265, 22.318], [2.736, 2.252, 23.918], [6.41, 4.331, 18.485], [0.186, 0.674, 20.378], [2.939, 10.838, 19.268], [1.588, 0.505, 24.34], [2.1, 4.146, 12.588], [2.735, 5.75, 23.916], [10.651, 4.003, 22.803], [9.949, 10.462, 17.648], [7.988, 5.756, 23.903], [4.033, 7.503, 24.289], [5.398, 7.504, 22.813], [1.172, 0.999, 18.523], [4.032, 0.503, 24.294], [5.425, 0.551, 20.644], [8.183, 10.795, 20.246], [1.943, 5.631, 17.537], [9.234, 2.254, 22.321], [0.863, 3.219, 16.441], [1.266, 5.753, 22.52], [5.396, 0.504, 22.816], [4.977, 6.972, 16.897], [7.533, 3.133, 17.121], [4.733, 5.771, 18.613], [2.309, 2.71, 18.787], [3.98, 9.258, 22.333], [8.15, 8.477, 19.088], [10.277, 7.532, 20.802], [1.686, 1.623, 13.636], [10.255, 6.542, 18.508], [6.51, 9.255, 22.52], [5.399, 4.003, 22.813], [9.554, 5.737, 20.245], [9.871, 2.487, 18.384], [6.512, 2.252, 22.526], [4.757, 3.154, 18.01], [10.653, 7.504, 22.802], [9.697, 9.309, 20.046], [9.285, 7.508, 24.271], [6.842, 0.502, 24.338], [7.987, 9.256, 23.905], [9.238, 5.756, 22.318], [2.717, 3.904, 17.156], [1.588, 4.004, 24.34], [9.283, 0.507, 24.282], [3.984, 2.251, 22.332], [5.515, 8.634, 17.971], [8.952, 2.184, 20.234], [0.973, 8.88, 18.873], [7.99, 2.253, 23.909], [10.65, 0.507, 22.806], [4.032, 4.0, 24.289], [6.581, 9.976, 19.228], [6.134, 1.461, 16.428], [6.512, 5.756, 22.519], [6.843, 4.008, 24.334], [1.59, 7.502, 24.334], [5.144, 7.39, 20.678], [9.283, 4.006, 24.274], [0.794, 3.356, 14.197], [3.984, 5.75, 22.333], [1.575, 10.578, 14.795], [1.266, 2.255, 22.524], [6.844, 7.506, 24.333], [4.819, 10.536, 15.845], [4.293, 5.097, 16.207], [9.766, 8.638, 11.844], [2.841, 9.38, 14.086], [1.32, 7.408, 17.763], [4.892, 7.412, 14.856], [4.135, 5.954, 20.351], [9.388, 3.4, 16.748], [2.077, 0.392, 16.736], [7.615, 0.639, 15.258], [0.891, 5.344, 14.398], [8.365, 6.907, 17.632], [2.788, 2.514, 11.489], [3.792, 9.934, 17.573], [10.016, 3.388, 12.582], [5.207, 0.793, 18.236], [4.844, 4.144, 20.55], [3.121, 7.95, 17.358], [8.783, 10.117, 16.239], [6.711, 5.972, 17.068], [10.206, 3.93, 20.664], [10.108, 10.177, 14.983], [7.478, 10.79, 17.617], [9.278, 5.132, 16.684], [4.77, 9.457, 14.181], [2.899, 6.645, 13.17], [2.493, 6.394, 20.032]]}, "run_times": ["melt and quench of 2 cells with the learned potential PET-MAD, 64 runs (170 atoms): 4,254 to 5,451 s each on 4 vCPUs (AMD EPYC).", "r²SCAN relaxation, 128 runs (170 atoms): 150 to 1,060 s each on 16 vCPUs (AMD EPYC, Intel Xeon).", "HSE06 single point, 4 runs (170 atoms): 448 to 1,343 s each on 16 vCPUs (AMD EPYC, Intel Xeon)."]}